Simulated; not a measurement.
{"formula": "Sr3La4O9", "space_group": "Cc", "property": "surface energy and band edges", "of": {"face": "(2 2 -1)", "terminations": ["half a plane of O, with 2 O at 0.19 Å and O at 0.39 Å beneath it as cut", "half a plane of O, with 4 O at 0.51 Å beneath it as cut"]}, "method": {"name": "r²SCAN on a slab", "program": "dft"}, "notes": ["The cut leaves half of one plane on each side, and a face that ends in a whole plane can have very different values.", "The slab's two sides differ, so its energy and stress are their means, and any pair of numbers is in the order of the terminations.", "The slab is bare and stoichiometric. A learned potential (PET-OMat) chose its cut.", "The remaining notes are on the crystal's structure and ground state.", "The gap in r²SCAN is typically 20 to 30% too narrow, by our tests."], "caution": "Some of these results are doubtful; see the notes after them.", "structure": {"cell": {"a": 11.781, "b": 7.293, "c": 13.427, "beta": 115.21}, "sites": [["Sr", "4a", 0, 0.0652, 0], ["Sr", "4a", 0.0964, 0.1603, 0.276], ["Sr", "4a", 0.1809, 0.4188, 0.9453], ["La", "4a", 0.0961, 0.3593, 0.6592], ["La", "4a", 0.3056, 0.1249, 0.5674], ["La", "4a", 0.3541, 0.3124, 0.225], ["La", "4a", 0.376, 0.1292, 0.863], ["O", "4a", 0.0643, 0.1377, 0.847], ["O", "4a", 0.0927, 0.2656, 0.4725], ["O", "4a", 0.1281, 0.3467, 0.1071], ["O", "4a", 0.1983, 0.0576, 0.682], ["O", "4a", 0.2924, 0.4299, 0.8196], ["O", "4a", 0.3316, 0.1756, 0.3971], ["O", "4a", 0.3696, 0.1863, 0.0443], ["O", "4a", 0.3823, 0.4195, 0.622], ["O", "4a", 0.481, 0.0244, 0.7516]], "relaxed_in": "r²SCAN", "starting_structure": "a calculated one from the Materials Project", "slab": {"atoms": 192, "thickness_A": 18.6, "surface_cell": {"a": 6.93, "b": 24.3, "gamma": 90.7}}}, "values": {"mean_surface_energy_J_per_m2": null, "ionisation_energy_eV": null, "electron_affinity_eV": null}, "ground_state": {"method": "r²SCAN", "program": "dft", "energy_above_hull_meV_per_atom": 38, "magnetic_order": "none"}, "notes_on_the_results": {"notes": ["As cut, the slab has an electric field inside, from a polar cut or from charge that passes between its sides, and it wasn't relaxed. Another termination of this face needn't have one. Such a field tilts a slab's levels, and makes its energy depend on its thickness. So its figures are unreliable, and none is given as a value.", "The cut breaks 10.1 La–O (2.33 to 3.17 Å) and 9.5 Sr–O (2.47 to 2.80 Å) bonds per nm², besides 1.2 Sr–O (3.34 Å) contacts, for the two new faces together."], "on_the_method": {"known_error": "None applies, since it gives no value."}}, "run_times": {"this_property": ["The learned potential PET-OMat, first guess at the structure, which DFT may not use (32 atoms): 9 s on 4 vCPUs (AMD EPYC).", "The learned potential PET-OMat, screening and relaxations of candidate slabs, 6 runs: from 64 s (at most 128 atoms, 1 face) to 8.4 min (at most 128 atoms, 17 faces) on 16 vCPUs, summing to 21 min.", "r²SCAN single point, 31 runs: from 17 s (64 atoms, 12 k-points) to 13 min (128 atoms, 40 k-points, cell with vacuum) on 16 vCPUs, summing to 2.1 h.", "r²SCAN single point, 5 runs (32 atoms): from 23 s (24 k-points) to 71 s (30 k-points) on 4 vCPUs, summing to 3.0 min.", "r²SCAN single point, 3 runs (cell with vacuum): from 8.9 min (128 atoms, 40 k-points) to 17 min (192 atoms, 24 k-points) on 32 vCPUs (Intel Xeon), summing to 42 min.", "r²SCAN relaxation in a fixed cell, 6 runs (cell with vacuum): from 82 s (96 atoms, 3 k-points, 7 steps) to 5.7 min (160 atoms, 3 k-points, 8 steps) on 16 vCPUs (Intel Xeon), summing to 21 min.", "r²SCAN single point with band energies, 3 runs (bands at 17 k-points, cell with vacuum): from 9.2 min (160 atoms, 6 k-points) to 12 min (128 atoms, 15 k-points) on 16 vCPUs (Intel Xeon), summing to 32 min.", "r²SCAN single point with band energies (32 atoms, 15 k-points, bands at 1 k-point): 20 s on 4 vCPUs (Intel Xeon).", "HSE06 single point with band energies (32 atoms, 15 k-points, bands at 1 k-point): 32 s on 16 vCPUs (Intel Xeon).", "HSE06 single point, 2 runs (cell with vacuum): 3.6 min (96 atoms, 2 k-points) and 4.8 min (64 atoms, 6 k-points) on 16 vCPUs (Intel Xeon).", "Together these used 78 vCPU-hours.", "These runs were for 11 cuts of its faces together."]}}